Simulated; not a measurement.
{"formula": "NaMgF3", "space_group": "Pnma", "property": "relaxed structure and ground state", "method": {"name": "rVV10", "program": "VASP 6.6.1", "in_general": "The crystal is relaxed with density functional theory in VASP, a plane-wave PAW code, using rVV10, a nonlocal van der Waals functional, with spin. DFT starts from a learned potential's guess (PET-MAD or PET-OMat) where that lies near the starting structure, and from the starting structure too where the guess goes far. A few collinear magnetic orders are tried wherever a moment survives, and the relaxation keeps the starting symmetry unless such an order lowers it. All this is at 0 K, for perfectly ordered crystals, without zero-point energy, spin–orbit coupling or a Hubbard U. VASP gives the energies, forces and stresses, and our own optimiser moves the atoms and the cell, with the stress corrected for the finite cutoff."}, "values": {"volume_Å3_per_atom": 11.45, "density_g_per_cm3": 3.03, "formation_energy_eV_per_atom": -3.406, "band_gap_eV": 6.65, "least_direct_gap_eV": 6.65, "magnetic_order": "none"}, "structure": {"cell": {"a": 5.533, "b": 7.7, "c": 5.372}, "sites": [["Na", "4c", 0.0503, 0.25, 0.4868], ["Mg", "4a", 0, 0, 0], ["F", "4c", 0.468, 0.25, 0.5966], ["F", "8d", 0.2036, 0.5505, 0.7005]], "relaxed_in": "rVV10", "starting_structure": "a measured one from the Crystallography Open Database", "before_relaxation": {"space_group": "Pnma", "cell": {"a": 5.489, "b": 7.669, "c": 5.362}, "sites": [["Na", "4c", 0.044, 0.25, 0.4906], ["Mg", "4a", 0, 0, 0], ["F", "4c", 0.4727, 0.25, 0.5863], ["F", "8d", 0.2041, 0.547, 0.703]]}}, "measured": ["Measured at 300 K: a = 5.489 Å, b = 7.669 Å and c = 5.362 Å (Mitchell et al., Physics and Chemistry of Minerals, 2007; COD 9010943). The relaxed volume is 1.4% larger. In the measured cell, the relaxed fractional coordinates put every atom within 0.07 Å of its measured place."], "notes_on_the_results": {"notes": ["Relaxed NaMgF₃: space group Pnma, 20 atoms in the primitive cell, 11.45 Å³ per atom, 3.03 g/cm³", "Neighbours: Na has 8 F at 2.28 to 2.72 Å [1 more F at 3.17 Å]. Mg has 6 F at 2.00 Å [MgF₆ octahedron]. F1 has 2 Mg at 2.00 Å (148° apart) and 2 Na at 2.28 and 2.39 Å. F2 has 2 Mg at 2.00 Å (149° apart) and 3 Na (1 at 2.31, 1 at 2.57 and 1 at 2.72 Å). The shortest Na–Mg distance is 3.15 Å, Na–Na 3.76 Å and Mg–Mg 3.85 Å.", "Formation energy: −3.406 eV per atom, from bcc Na (space group Im-3m), hcp Mg (space group P6_3/mmc) and F₂ molecules.", "Magnetism: no moments survive from a start with parallel spins.", "Band gap (rVV10): 6.65 eV, direct, at Γ. The valence bands are as high at a point near k = (0, 0.33, 0), to within 0.01 eV. Here k is in the reciprocal axes of the conventional cell."]}, "run_times": {"this_calculation": ["The learned potential PET-MAD, first guess at the structure, which DFT may not use (20 atoms): 10 s on 4 vCPUs (AMD EPYC).", "VASP, rVV10 single point, 2 runs (20 atoms): 40 s (24 k-points, spin-polarised, light settings) and 63 s (96 k-points) on 32 vCPUs (AMD EPYC).", "The learned potential PET-OMat, finite-difference Hessian to precondition DFT's relaxation (20 atoms): 8 s on 4 vCPUs (AMD EPYC).", "VASP, rVV10 relaxation (20 atoms, 24 k-points, 3 steps): 82 s on 32 vCPUs (AMD EPYC).", "VASP, rVV10 single point with band energies (20 atoms, 36 k-points, bands at 91 k-points): 1.8 min on 32 vCPUs (AMD EPYC).", "Together these used 2.6 vCPU-hours."]}}